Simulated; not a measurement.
{"formula": "Ba2MgC6O6N6", "space_group": "R-3", "property": "point defect", "of": {"defect": "Al on Mg's site"}, "method": {"name": "r²SCAN supercell at one k-point, searched from several starting structures in PBEsol, corrected for its size, and set against HSE06's band edges", "program": "VASP 6.6.1, with our DFT code for the band edges and the permittivity, and pydefect 0.10.1 for the correction"}, "notes": ["Charges from +1 to −1 were calculated, in a supercell of 84 atoms whose images lie 9.9 Å apart. There, at one mean-value k-point, away from Γ, VASP relaxed nine defect structures with PBEsol, and then, with r²SCAN, the best at each charge that the defect held. A relaxation stops, often at its first step in the second functional, once it is predicted to gain under 4 meV more in the first or 8 meV in the second, and that gain is counted. One that runs out of steps may have up to 50 meV left. The size correction (after Kumagai and Oba) uses a static permittivity of 6.9 to 8.7 by axis.", "The remaining notes are on the crystal's structure and ground state.", "The gap in r²SCAN is typically 20 to 30% too narrow, by our tests."], "caution": "Some of these results are doubtful; see the notes after them.", "values": {"host_band_gap_eV": 5.69, "stable_charges": [1, 0], "further_charges_may_be_stable": true, "transition_levels": [{"charges": "+1/0", "above_valence_band_eV": null, "below_conduction_band_eV": null}], "formation_energy_with_fermi_level_at_valence_band_top_eV": {"+1": -1.53, "0": null}, "formation_energy_with_fermi_level_in_mid_gap_eV": 1.32, "growth_for_these_energies": {"chemical_potentials_from_elements_at_0_K_eV": {"Al": -4.37, "Mg": -3.25}, "in_equilibrium_with": ["elemental C", "solid MgO from the Materials Project", "solid BaCO₃ from the Materials Project", "solid BaC₂O₂N₂ from the Materials Project", "solid MgAl₂O₄ from the Materials Project"]}, "unpaired_electrons": {"+1": 0, "0": 1}}, "structure": {"cell": {"a": 6.986, "c": 16.975}, "sites": [["Ba", "6c", 0, 0, 0.216], ["Mg", "3a", 0, 0, 0], ["C", "18f", 0.0583, 0.2121, 0.5896], ["O", "18f", 0.0265, 0.7772, 0.0778], ["N", "18f", 0.0595, 0.219, 0.4101]], "relaxed_in": "r²SCAN", "starting_structure": "a measured one from the Crystallography Open Database"}, "ground_state": {"method": "r²SCAN", "program": "our DFT code", "energy_above_hull_meV_per_atom": 2, "magnetic_order": "none"}, "notes_on_the_results": {"notes": ["Aligned by the mean electrostatic potential, HSE06's valence-band top lies 0.60 eV below r²SCAN's, and its conduction-band bottom 0.37 eV above r²SCAN's, whose gap is 4.73 eV with the supercell's settings. Unless it is said below, a deep level stays put while those edges move, so its depth changes by that edge's shift.", "It isn't known whether the defect can turn negative.", "At a charge of +1, it has 6 O at 1.94 Å, where Mg had 6 O at 2.12 Å. At a charge of 0 the defect has the localised electron. 20% of its orbital is on one C, with 14% on another C, 6% on one N and 6% on one O nearby. The first C's bond to O, of 1.32 Å, lengthens by 0.03 Å, and its 2 bonds to N, of 1.34 Å, lengthen by 0.02 Å. Farther out, four Ba at 3.52 to 6.58 Å move most, by 0.08 Å.", "By these energies the crystal can't form from N₂ and O₂ at 1000 K and 1 bar (−1.03 eV for N and −1.10 eV for O), so the growth that needs the least of those gases is taken, whether or not it is the best.", "The following capture's numbers are only for information, and aren't settled, since the energy of one of its two charges isn't. At a charge of 0 the defect can capture a hole from the valence-band top, which frees 4.61 eV. The atoms then move, by 2.2 amu^½ Å in mass-weighted distance, and give 0.64 eV to phonons, so the emission peaks at 3.97 eV. Of that relaxation, 0.33 eV is the correction for the cell's size, mostly for the ions' polarisation beyond it. The motion and its forces are only those within the cell. By the forces that set off that motion, the phonons' mean energy is 115 meV, and so the Huang–Rhys factor is 5.6. That makes the band 0.64 eV wide at half its height in the cold, and 0.65 eV at 300 K. The two states' parabolas cross 6.1 eV up, which is the classical barrier to capture without light. Any error in HSE06's gap passes into these energies.", "At a charge of −1 the extra electrons spread widely from each of the search's usual starting structures that settled in PBEsol, whose conduction band lies too low. So three distorted starting structures were relaxed again at a k-point where that band lies 0.08 eV higher. None gave a settled structure with those electrons localised in the gap. A DX centre isn't ruled out.", "These further numbers aren't settled. A state at a charge of −1 isn't counted, since this method can't put a further, loosely held electron on the same footing as the trapped first one. If it is counted, then by r²SCAN's own states, at +1, 0 and −1, without the trapped one, (0/−1) lies 0.01 eV below the conduction-band bottom. A carrier in a wide orbital is counted from its band edge there, and moves with it from r²SCAN to HSE06. The energy of so spread an electron depends on the cell. At its one k-point, the perfect crystal's lowest empty level lies 0.08 eV above the conduction-band bottom.", "At a charge of 0 the electron is loosely trapped. In our tests such ones came out up to 1.1 eV deeper than in HSE06, so that charge's energy and levels aren't settled.", "These numbers aren't settled, and are only for information. With the Fermi level at the valence-band top, the formation energy came out at 3.08 eV at a charge of 0. A localised carrier's energy is from an orbital of the distorted cell without it, and moves with its band edge from r²SCAN to HSE06. Counted from the valence-band top, the runs put the level (+1/0) at 4.61 eV.", "With the Fermi level less than 1.53 eV above the valence-band top its energy is below zero, so it would form until it had pushed the Fermi level back.", "Only the nearest neighbours are listed, so longer bonds may be left out. HSE06 often makes so wide a gap too narrow, by a few tenths of an eV or, in the widest, by over 2 eV, so levels may lie further from one edge or both than is given, and one just inside the true gap may be missed. The edges' error also passes into the formation energies of charged states, and of those with a shallow or localised carrier."], "on_the_method": {"known_error": "Twenty donors' levels were 0.15 eV from measured ones on average, but the seven deeper than 0.1 eV were 0.4 off and the worst 1.4; formation energies were 0.5 eV off for Schottky and Frenkel pairs, nearly all in halides, and a like calculation of neutral oxygen vacancies was 0.8 eV off."}}, "run_times": {"this_property": ["Our DFT code, r²SCAN single point (21 atoms, 50 k-points): 9 s on 4 vCPUs (AMD EPYC).", "Our DFT code, HSE06 single point with band energies (21 atoms, 3×3×3 k-mesh, bands at 2 k-points): 35 s on 16 vCPUs (AMD EPYC).", "Our DFT code, r²SCAN single point with band energies (21 atoms, 98 k-points, bands at 4 k-points): 12 s on 4 vCPUs (AMD EPYC).", "Our DFT code, r²SCAN DFPT Γ-point phonons, permittivity and Born charges with their ground state (21 atoms, 50 k-points, further k-points of its own for the field's response): 28 s on 16 vCPUs (AMD EPYC).", "pydefect, finite-size charge corrections, 15 runs: 2 to 4 s each on 4 vCPUs, summing to 38 s.", "Its runs, timed or not, include those on the perfect crystal, and any on an element, but not those behind its hull of competing phases."]}}